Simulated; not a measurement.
{"material": "amorphous SiO₂/largely crystalline HfO₂ with an oxide layer of 75% Gd and 25% Sr", "family": "dipole layers between amorphous silica and largely crystalline hafnia", "design": {"dopant": "Sr", "codopant": "Gd", "share": 75}, "added_cations_1e14_per_cm2": {"Gd": 5.44, "Sr": 1.81}, "method": "Learned potentials made this structure. NEP89 quenched the two films, and PET-MAD relaxed them, and then, with every mass set to 25 u, melted the middle of the stack at 5000 K, held it at 3200 K for 4.5 ps, cooled it to 1400 K in 9 ps and then to 100 K, and relaxed it. r²SCAN in VASP at 420 eV (PAW, Γ point, dipole correction) then relaxed it for up to 12 steps, towards 0.12 eV/Å. Atoms tagged 0 stayed where the potentials put them, and those tagged 2 moved as one body. A threshold shift is the vacuum step of a blank, which is the same stack with a layer of HfO₂, less this stack's. The learned potential is poor for open 4f shells, so it melted Y in place of Gd, and only the DFT relaxation tells the two apart. There Gd is trivalent, with its 4f electrons held in the core, so their levels are left out of the gap. Our DFT code has no PAW file of Eu, Gd or Yb with 4f in the core, so VASP calculated these cells. The undoped ones are our DFT code's.", "check_against_measurements": "This method missed its check: for six elements, differences between mean shifts were 0.32 V off, where 0.25 was allowed and predicting no change gives 0.44. That supports a large change's direction, and not its size. The other quantities are unchecked. Measured with Gd alone, in other stacks: about −0.35 V from a cap of unknown dose, though +0.11 V without the gate's silicon overlayer (Caraveo-Frescas et al., Applied Physics Letters, 2012). Measured with Sr alone, in other stacks: the most negative of five caps of unknown dose (Kirsch et al., Applied Physics Letters, 2008), whose shifts were 0.25 to 0.6 V in size (Sivasubramani et al., VLSI Symposium 2007).", "limits": "There is no silicon channel, gate metal or fixed charge, and the layer was put at the interface by hand. The potentials have no explicit long-range electrostatics. PET-MAD's energies favour large dipoles more than r²SCAN's do, so it probably exaggerates differences between layers. The slab's free faces can set its gap. The melt's height is fixed by an assumed volume for each oxide, which the added thickness mostly repeats.", "note": "This is one small glass. Its step scatters from glass to glass by 0.6 to 1.2 V, depending on the layer, so only the mean of many is a prediction. A state's shares are of its weight inside VASP's PAW spheres, and another division would give other shares.", "zero_of_the_shifts": "The blank only adds HfO₂ to HfO₂, which should shift nothing, yet its vacuum step lies 0.26 ± 0.05 V from that of the stack with no layer, for an unknown cause. So the zero of these shifts is unsure by about that much, and those from the blank were mostly more negative than the measured ones.", "threshold_shift_of_all_cells_V": {"mean": -0.618, "standard_error": 0.074, "cells": 128, "mean_from_the_stack_with_no_layer": -0.353}, "r2SCAN": {"vacuum_step_hafnia_less_silica_eV": -0.061, "slab_gap_eV": 3.849, "highest_filled_state_shares": {"O": 0.9, "Si": 0.0, "Hf": 0.07, "Sr": 0.01, "Gd": 0.02}, "lowest_empty_state_shares": {"O": 0.53, "Si": 0.29, "Hf": 0.02, "Sr": 0.02, "Gd": 0.15}, "threshold_shift_V": -1.321, "largest_force_left_eV_per_angstrom": 0.166, "dopants": {"Gd": {"effective_coordination_number": 5.43, "oxygen_bond_angstrom": 2.301, "share_of_its_oxygens_on_Si": 0.38, "share_of_its_oxygens_on_Hf": 0.54}, "Sr": {"effective_coordination_number": 6.11, "oxygen_bond_angstrom": 2.572, "share_of_its_oxygens_on_Si": 0.5, "share_of_its_oxygens_on_Hf": 0.36}}, "Si_O_Si_bridges": 44, "oxygens_on_one_Si": 8, "O_O_bonds": 0}, "structure_from_the_learned_potentials": {"cell_angstrom": [10.5, 10.5, 29.0], "elements": "O O O O O O O O Si O Si O O O Si O Si O O Si O Si O O Si Si Si O O O Si O O O Si O Si O O O Si O O O O O O O O Si Si Si Si O Si O O O O Si O O Si O Si O Si O O O Si Si Hf O O Hf Hf O O O O Hf O O O O O Hf O Hf O O O O Hf O O Hf O Hf O Hf O O O O O O Hf O O O O Hf Hf Hf O Hf O O Hf O O O Hf O Hf O O O Hf Hf O O Hf O Hf O O O Hf O Hf O O Sr O O Gd O O O Gd O O Gd Gd Gd Gd O O Sr O", "tags": "0010101011011011001010000001111001010101011010001010001011110011101010112121222212122121111211212112121222112222121121221121221221221121111212111111111111111111111", "positions_angstrom": [[5.346, 7.885, 5.414], [6.791, 5.822, 5.815], [6.073, 0.488, 9.964], [0.037, 2.566, 6.63], [4.048, 5.041, 14.604], [3.437, 4.273, 8.049], [8.072, 6.18, 12.271], [1.665, 0.792, 5.662], [3.895, 8.899, 11.36], [9.59, 2.584, 14.038], [1.586, 2.216, 6.424], [7.387, 4.972, 10.032], [0.103, 8.585, 10.928], [2.336, 8.826, 7.16], [7.25, 10.149, 9.248], [1.825, 3.58, 9.913], [7.77, 0.373, 6.262], [4.191, 5.452, 5.79], [7.442, 3.347, 12.119], [1.474, 7.513, 7.637], [5.149, 1.879, 11.914], [8.383, 5.905, 6.084], [7.542, 0.557, 7.858], [5.347, 9.317, 7.61], [9.937, 8.491, 5.874], [5.214, 8.133, 8.725], [2.143, 9.734, 5.799], [0.222, 3.398, 11.939], [6.724, 5.072, 15.087], [6.762, 8.565, 9.282], [9.483, 9.671, 11.462], [5.153, 6.782, 7.81], [8.458, 3.424, 7.949], [1.508, 1.707, 13.632], [2.932, 2.97, 8.864], [4.303, 8.06, 10.015], [5.375, 6.476, 6.212], [5.69, 3.054, 14.094], [8.534, 5.994, 7.709], [9.421, 6.675, 14.37], [9.028, 3.075, 6.451], [4.682, 8.992, 12.721], [9.94, 4.715, 9.637], [8.937, 9.77, 5.963], [1.006, 5.89, 11.307], [9.098, 7.178, 5.337], [3.725, 9.862, 5.358], [1.899, 6.135, 6.857], [8.574, 10.168, 10.225], [8.52, 4.809, 8.819], [5.509, 4.704, 14.081], [2.922, 4.879, 6.618], [5.168, 9.394, 5.982], [10.449, 7.977, 7.328], [8.309, 7.402, 13.396], [0.84, 8.941, 5.095], [5.739, 5.182, 12.484], [10.2, 0.522, 12.155], [8.773, 8.784, 12.619], [0.087, 1.992, 12.916], [6.382, 10.398, 5.549], [2.355, 1.893, 7.81], [1.258, 7.442, 10.768], [4.128, 2.245, 9.611], [6.406, 2.254, 12.861], [8.192, 1.866, 5.754], [4.736, 1.116, 10.577], [2.261, 3.598, 5.826], [1.656, 7.284, 9.217], [8.988, 4.465, 5.599], [0.634, 4.377, 10.672], [7.157, 4.935, 11.685], [3.951, 2.452, 23.48], [1.68, 9.271, 18.402], [2.662, 4.205, 23.85], [5.411, 7.768, 18.382], [1.285, 4.204, 22.38], [0.163, 9.454, 22.084], [7.943, 5.947, 21.89], [7.938, 9.449, 21.889], [6.145, 0.602, 16.408], [3.948, 9.452, 23.481], [9.344, 0.753, 19.931], [5.416, 5.953, 22.082], [5.102, 7.702, 23.901], [9.318, 4.292, 19.477], [2.689, 9.452, 21.898], [5.459, 4.189, 18.682], [1.402, 5.99, 18.146], [0.129, 4.164, 17.856], [6.864, 2.637, 18.221], [7.907, 7.7, 23.842], [4.088, 0.834, 19.989], [6.686, 5.974, 18.137], [1.285, 7.705, 22.382], [6.818, 9.285, 18.291], [2.657, 0.702, 23.852], [3.049, 9.575, 19.87], [1.506, 7.555, 20.304], [3.953, 5.952, 23.478], [9.556, 2.258, 17.898], [6.536, 4.203, 22.375], [1.571, 2.608, 18.12], [10.348, 7.704, 23.905], [5.104, 4.202, 23.903], [2.659, 7.705, 23.853], [1.566, 4.211, 20.226], [6.834, 4.279, 20.228], [9.196, 9.452, 23.473], [2.693, 5.956, 21.897], [0.166, 2.454, 22.084], [5.412, 9.454, 22.085], [3.984, 7.684, 19.809], [9.198, 2.453, 23.474], [5.644, 0.776, 18.332], [0.345, 0.684, 18.371], [5.099, 0.703, 23.905], [2.887, 2.502, 19.733], [7.906, 0.705, 23.838], [10.346, 0.703, 23.902], [0.222, 7.743, 18.734], [6.834, 0.737, 20.099], [7.909, 4.205, 23.851], [6.757, 7.623, 20.225], [6.529, 0.704, 22.373], [7.94, 2.461, 21.89], [8.19, 9.497, 19.754], [0.168, 5.955, 22.089], [10.35, 4.201, 23.904], [1.547, 0.74, 20.115], [1.283, 0.704, 22.38], [9.198, 5.951, 23.476], [4.307, 2.532, 18.05], [9.283, 6.498, 17.997], [6.532, 7.704, 22.372], [4.317, 9.663, 18.228], [2.778, 5.858, 19.77], [4.095, 5.648, 18.11], [4.645, 7.757, 16.51], [2.691, 2.45, 21.898], [8.106, 6.056, 19.732], [5.413, 2.454, 22.084], [8.282, 2.479, 19.681], [9.317, 7.744, 20.178], [9.658, 9.443, 18.214], [7.762, 2.397, 15.815], [1.242, 0.522, 16.477], [1.449, 4.221, 15.862], [5.771, 9.883, 14.558], [3.634, 0.194, 15.022], [7.192, 7.92, 14.461], [3.619, 10.444, 10.834], [2.426, 2.084, 15.69], [1.967, 7.81, 15.384], [9.308, 4.498, 16.294], [3.006, 6.074, 16.145], [2.912, 9.329, 16.539], [10.372, 4.646, 14.443], [7.953, 6.398, 16.187], [4.108, 4.156, 20.14], [7.021, 0.94, 13.538], [1.81, 9.672, 13.618], [2.439, 8.144, 11.669]]}, "structure_after_r2SCAN": {"cell_angstrom": [10.5, 10.5, 29.0], "elements": "O O O O O O O O Si O Si O O O Si O Si O O Si O Si O O Si Si Si O O O Si O O O Si O Si O O O Si O O O O O O O O Si Si Si Si O Si O O O O Si O O Si O Si O Si O O O Si Si Hf O O Hf Hf O O O O Hf O O O O O Hf O Hf O O O O Hf O O Hf O Hf O Hf O O O O O O Hf O O O O Hf Hf Hf O Hf O O Hf O O O Hf O Hf O O O Hf Hf O O Hf O Hf O O O Hf O Hf O O Sr O O Gd O O O Gd O O Gd Gd Gd Gd O O Sr O", "tags": "0010101011011011001010000001111001010101011010001010001011110011101010112121222212122121111211212112121222112222121121221121221221221121111212111111111111111111111", "positions_angstrom": [[5.346, 7.885, 5.414], [6.791, 5.822, 5.815], [6.032, 0.458, 9.932], [0.037, 2.566, 6.63], [3.985, 4.606, 14.493], [3.437, 4.273, 8.049], [8.07, 6.097, 12.128], [1.665, 0.792, 5.662], [3.917, 8.838, 11.339], [9.614, 2.573, 13.864], [1.586, 2.216, 6.424], [7.336, 4.942, 9.946], [0.167, 8.642, 10.807], [2.336, 8.826, 7.16], [7.238, 10.154, 9.231], [1.814, 3.61, 9.866], [7.77, 0.373, 6.262], [4.191, 5.452, 5.79], [7.486, 3.267, 11.924], [1.474, 7.513, 7.637], [5.16, 1.857, 11.907], [8.383, 5.905, 6.084], [7.542, 0.557, 7.858], [5.347, 9.317, 7.61], [9.937, 8.491, 5.874], [5.214, 8.133, 8.725], [2.143, 9.734, 5.799], [0.137, 3.448, 11.79], [6.553, 5.114, 15.104], [6.758, 8.564, 9.283], [9.523, 9.709, 11.327], [5.153, 6.782, 7.81], [8.458, 3.424, 7.949], [1.6, 1.918, 13.374], [2.932, 2.97, 8.864], [4.265, 8.035, 9.967], [5.375, 6.476, 6.212], [5.966, 2.939, 14.026], [8.534, 5.994, 7.709], [9.578, 6.734, 14.053], [9.028, 3.075, 6.451], [4.809, 8.866, 12.619], [9.957, 4.801, 9.566], [8.937, 9.77, 5.963], [0.992, 5.911, 11.29], [9.098, 7.178, 5.337], [3.725, 9.862, 5.358], [1.899, 6.135, 6.857], [8.612, 10.231, 10.11], [8.52, 4.809, 8.819], [5.518, 4.525, 14.022], [2.922, 4.879, 6.618], [5.168, 9.394, 5.982], [10.449, 7.977, 7.328], [8.382, 7.38, 13.15], [0.84, 8.941, 5.095], [5.743, 5.052, 12.439], [10.274, 0.53, 12.03], [8.742, 8.764, 12.364], [0.121, 2.033, 12.749], [6.382, 10.398, 5.549], [2.355, 1.893, 7.81], [1.277, 7.458, 10.746], [4.086, 2.219, 9.641], [6.538, 2.14, 12.723], [8.192, 1.866, 5.754], [4.714, 1.086, 10.59], [2.261, 3.598, 5.826], [1.68, 7.252, 9.201], [8.988, 4.465, 5.599], [0.632, 4.43, 10.592], [7.14, 4.852, 11.593], [4.096, 2.642, 23.068], [1.83, 9.474, 18.075], [2.807, 4.395, 23.438], [5.578, 7.94, 18.049], [1.43, 4.394, 21.968], [0.308, 9.644, 21.671], [8.088, 6.137, 21.477], [8.082, 9.639, 21.477], [6.238, 0.728, 16.143], [4.092, 9.642, 23.068], [9.478, 0.911, 19.53], [5.561, 6.143, 21.67], [5.246, 7.892, 23.489], [9.447, 4.433, 19.166], [2.834, 9.642, 21.485], [5.628, 4.388, 18.284], [1.651, 6.228, 17.744], [0.229, 4.365, 17.494], [6.99, 2.799, 17.9], [8.052, 7.891, 23.429], [4.21, 1.07, 19.582], [6.878, 6.144, 17.84], [1.429, 7.895, 21.97], [7.045, 9.352, 17.857], [2.801, 0.892, 23.439], [3.204, 9.783, 19.502], [1.634, 7.729, 19.909], [4.098, 6.142, 23.066], [9.716, 2.452, 17.563], [6.681, 4.394, 21.963], [1.712, 2.82, 17.751], [10.493, 7.895, 23.493], [5.248, 4.393, 23.49], [2.804, 7.895, 23.441], [1.714, 4.431, 19.821], [6.96, 4.464, 19.843], [9.341, 9.642, 23.06], [2.838, 6.146, 21.484], [0.31, 2.644, 21.672], [5.557, 9.644, 21.673], [4.116, 7.885, 19.452], [9.343, 2.643, 23.061], [5.736, 1.006, 18.015], [0.502, 0.866, 17.999], [5.244, 0.893, 23.492], [3.002, 2.728, 19.344], [8.051, 0.895, 23.426], [10.491, 0.893, 23.49], [0.39, 7.918, 18.343], [6.968, 0.87, 19.705], [8.054, 4.395, 23.438], [6.896, 7.805, 19.845], [6.674, 0.894, 21.96], [8.084, 2.651, 21.477], [8.338, 9.654, 19.342], [0.313, 6.145, 21.677], [10.495, 4.392, 23.492], [1.693, 0.953, 19.729], [1.427, 0.894, 21.968], [9.342, 6.141, 23.063], [4.426, 2.734, 17.606], [9.565, 6.503, 17.663], [6.677, 7.894, 21.96], [4.52, 9.817, 17.929], [2.953, 6.075, 19.386], [4.33, 5.926, 17.755], [4.892, 8.008, 16.103], [2.836, 2.64, 21.486], [8.285, 6.204, 19.388], [5.558, 2.644, 21.672], [8.435, 2.64, 19.328], [9.448, 7.917, 19.742], [9.836, 9.614, 17.811], [7.951, 2.396, 15.622], [1.43, 0.726, 16.149], [1.486, 4.436, 15.627], [5.909, 9.793, 14.433], [3.796, 0.375, 14.694], [7.284, 7.849, 14.236], [3.603, 10.407, 10.876], [2.736, 2.376, 15.455], [2.136, 7.975, 15.038], [9.36, 4.573, 15.94], [3.135, 6.212, 15.829], [3.075, 9.513, 16.217], [10.489, 4.69, 14.098], [8.063, 6.44, 15.919], [4.248, 4.35, 19.698], [7.196, 0.796, 13.248], [1.9, 9.956, 13.402], [2.458, 8.116, 11.661]]}, "run_times": ["melt and quench of 2 cells with the learned potential PET-MAD, 64 runs (163 atoms): 2,127 to 6,183 s each on 4 vCPUs (AMD EPYC, Intel Xeon).", "r²SCAN relaxation in VASP, 128 runs (163 atoms): 764 to 6,133 s each on 16 vCPUs (AMD EPYC, Intel Xeon).", "HSE06 single point in VASP, 4 runs (163 atoms): 1,410 to 1,821 s each on 16 vCPUs (AMD EPYC, Intel Xeon)."]}